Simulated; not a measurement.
{"formula": "HfV2Fe9", "space_group": "R-3m", "property": "orbital make-up of the electronic states", "method": {"name": "r²SCAN, with Löwdin's projections of the states", "program": "our DFT code", "known_error": "In our tests on 61 crystals, our DFT code and VASP agreed within 0.05 eV on a centre and 1 point on a share nine times in ten, but another choice of orbitals often changes a share by 10 to 60% of itself, and typically moves a centre by 0.1 eV, or by 0.3 for an early metal's d and 0.7 for a metal's p."}, "notes": ["Our DFT code projects the states on free atoms' orbitals, made orthogonal by Löwdin's method, and our own script averages over energy, so counts and shares are approximate.", "A shell's centre is the mean energy of the middle 80% of its filled states, over all its element's atoms, and its marks are the means around their 10% and 90% points. Its count includes its share of the bonds, so a formally empty shell has one too.", "Energies are from the Fermi level, and states are counted down to −12 eV, or −17 for Hf 5d and V 3d. A shell may have gaps between its marks, so its centre is a mean and needn't be a level. Weight in a distant band can pull a mark far out, and the centre too.", "Densities of states are of both spins, and are converged to about 5%, except beside narrow peaks and in dips. Those at the Fermi level are averaged over about 0.1 eV, so beside a steep edge they take in its tail.", "The rest of the states lies in shells that aren't named, such as most elements' outer s, or in no orbital, as between the atoms. Most metals' empty p shells aren't projected on, so their neighbours' counts and shares take in part of that weight.", "These states are calculated without spin–orbit coupling, which would split Hf 5d.", "The remaining notes are on the crystal's structure and ground state.", "r²SCAN puts the magnetic metals Cr, Fe and Co too low in energy beside many of their compounds, so one that has been made can seem unstable, most of all where that element is among its competing phases.", "r²SCAN can give a metal moments that are too large, or that the real one lacks, and can choose the wrong order."], "structure": {"cell": {"a": 4.844, "c": 23.366}, "sites": [["Hf", "3a", 0, 0, 0], ["V", "6c", 0, 0, 0.143], ["Fe", "3b", 0, 0, 0.5], ["Fe", "6c", 0, 0, 0.3329], ["Fe", "18h", 0.1659, 0.8341, 0.2475]], "relaxed_in": "r²SCAN", "starting_structure": "a calculated one from the Alexandria database"}, "values": {"filled_shells": {"Hf 5d": {"electrons_per_atom": 3.1, "centre_eV": -2.7, "lower_mark_eV": -5.0, "upper_mark_eV": -0.9}, "V 3d": {"electrons_per_atom": 3.8, "centre_eV": -2.03, "lower_mark_eV": -3.9, "upper_mark_eV": -0.4}, "Fe 3d": {"electrons_per_atom": 6.8, "centre_eV": -2.71, "lower_mark_eV": -4.6, "upper_mark_eV": -1.0}}, "states_at_the_fermi_level_per_eV_per_atom": 0.48, "mean_states_per_eV_per_atom_in_ranges_from_the_fermi_level": {"−1.5 to 0 eV": 0.96, "−0.3 to 0 eV": 0.56, "0 to 0.3 eV": 0.65, "0 to 1.5 eV": 0.99}, "shares_at_the_fermi_level_percent": {"Fe 3d": 49, "V 3d": 27, "Hf 5d": 6, "the rest": 18}, "states_at_the_fermi_level_per_eV_per_atom_of_its_element": {"Hf 5d": 0.34, "V 3d": 0.78, "Fe 3d": 0.31}}, "ground_state": {"method": "r²SCAN", "program": "our DFT code", "energy_above_hull_meV_per_atom": 119, "magnetic_order": "ferrimagnetic"}, "notes_on_the_results": {"notes": ["Within 1.5 eV of the Fermi level the density of states, per eV and atom and averaged over about 0.1 eV, is highest (1.65) at the lower end of that range. Within 1.5 eV of the Fermi level it is lowest (0.48) at the Fermi level."]}, "run_times": {"this_property": ["Our DFT code, r²SCAN single point with density of states (12 atoms, 9×9×9 k-mesh, 16×16×16 k-mesh for the density of states, spin-polarised): 2.5 min on 16 vCPUs (Intel Xeon)."]}}